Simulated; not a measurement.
{"formula": "Hf2PdAl", "space_group": "P4/nmm", "property": "optical response and colour of a metal", "method": {"name": "r²SCAN", "program": "dft", "known_error": "In our tests on 21 metals, its reflectance near 633 nm missed the measured one by 4 percentage points in the median, but by 19 to 28 in copper, TiN and AuAl₂, and in an earlier test by 38 in VN."}, "notes": ["The spectrum is that of independent particles, without local fields or spin–orbit coupling. The free electrons' damping isn't calculated, but taken as 0.1 eV. The transitions between bands are smeared by 0.1 eV, and their lifetimes, which would smooth peaks and dips, are left out.", "A reflectance is a flat surface's at normal incidence, and the colour is that of its mirror reflection in daylight. They and ε are means over polarisations. The film is free-standing and has that mean ε, and the sunlight is AM1.5G. The sphere is far smaller than the wavelength, and a value for a range is a mean over photon energy. The dip is the lowest clear local minimum from 390 to 750 nm, and its place is only rough.", "The lowest plasmon is taken as the first energy at which ε₁ rises through zero with an ε₂ under 2, or under 5 if that zero is sharp. The strongest peak of energy loss can lie far higher. Over 8 eV ε₁ often grazes zero, so the plasmon can be many eV wide, and another zero could have counted. Its energy hasn't been tested against measurement."], "values": {"unscreened_plasma_energy_of_free_electrons_eV": 3.2, "least_unscreened_plasma_energy_over_polarisations_eV": 2.33, "polarisation_of_plasmon_and_onset": "across c", "lowest_plasmon_eV": 15.64, "interband_onset_eV": null, "reflectance_percent": {"450 nm": 43, "550 nm": 52, "633 nm": 55, "650 nm": 56}, "permittivity_at_633_nm": {"ε1": -2.4, "ε2": 19}, "dip_in_reflectance": {"wavelength_nm": 390, "reflectance_percent": 40}, "interband_ε2": {"0.5 eV": 66, "0.75 eV": 60, "1 eV": 39, "1.25 eV": 25, "1.5 eV": 21, "2 eV": 18, "3 eV": 11, "5 eV": 9.4}, "plasmonic_quality_−ε1/ε2_at_633_nm": 0.13, "colour_CIELAB": {"L*": 77, "a*": -2, "b*": 9, "C*": 9}, "sunlight_absorbed_by_an_opaque_piece_percent": 43, "daylight_through_a_10_nm_film_percent": 27, "width_of_hyperbolic_range_eV": 0.0, "absorption_of_a_small_sphere_in_water_um2_per_um3": {"400 to 700 nm": 17, "700 to 1350 nm": 5.7}, "mean_interband_ε2_from_800_to_2500_nm": 41}, "structure": {"origin_choice": 2, "cell": {"a": 4.331, "c": 7.861}, "sites": [["Hf", "2a", 0.75, 0.25, 0], ["Hf", "2c", 0.25, 0.25, 0.2851], ["Pd", "2b", 0.75, 0.25, 0.5], ["Al", "2c", 0.25, 0.25, 0.7219]], "relaxed_in": "r²SCAN", "starting_structure": "a calculated one from the Alexandria database"}, "ground_state": {"method": "r²SCAN", "program": "dft", "energy_above_hull_meV_per_atom": 77, "magnetic_order": "none"}, "notes_on_the_results": {"notes": ["The free electrons' plasma energy is 3.20 eV (3.6 across c and 2.3 along c). The plasmon is given for light polarised across c, where the crystal conducts best. That polarisation's ε₁ first rises through zero at 1.51 eV, but with an ε₂ of 17 that is too damped to count as a plasmon. The lowest zero that is sharp, or has little loss, is the plasmon at 15.64 eV.", "For light polarised across c, the ε₂ of the transitions between bands is already over 1 at 0.3 eV, the lowest energy that is looked at, so no onset is given. A clear window, in which it stays under 1 just above the plasmon, is looked for only where the plasmon lies under 5 eV.", "At 633 nm, depending on the polarisation, it reflects 54% across c and 58% along c, a contrast of 3 points by the unrounded values.", "The absorption of a small sphere of it in water has no strong, clear peak between 0.5 and 5 eV, but rises to 54 μm² per μm³ by 5 eV. The sphere's plasmon needs ε₁ near −3.5 and a small ε₂.", "From 0.97 eV to 1.50 eV, ε₁ is negative for one polarisation and positive for another, and that is the widest of several such stretches. But to count as hyperbolic it has to be larger in size than ε₂ in both, and no such range is 0.05 eV wide. Within that stretch it comes nearest at 1.44 eV, where ε is −2.7 + 16i across c and 4.4 + 28i along c."]}, "run_times": {"this_property": ["r²SCAN single point with independent-particle optics (8 atoms, 392 k-points, 196-point k-mesh for the optics, 148 bands, k·p interpolation between the k-points): 58 s on 4 vCPUs (AMD EPYC)."]}}